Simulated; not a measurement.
{"material": "amorphous SiO₂/largely crystalline HfO₂ with an oxide layer of Te, at 10.9×10¹⁴ cations/cm²", "family": "thinner and thicker dipole layers between amorphous silica and largely crystalline hafnia", "design": {"dopant": "Te", "codopant": null, "share": 50, "cations": 12}, "added_cations_1e14_per_cm2": {"Te": 10.88}, "method": "Learned potentials made this structure. NEP89 quenched the two films, and PET-MAD relaxed them, and then, with every mass set to 25 u, melted the middle of the stack at 5000 K, held it at 3200 K for 4.5 ps, cooled it to 1400 K in 9 ps and then to 100 K, and relaxed it. r²SCAN at 500 eV (PAW, Γ point, dipole correction) then relaxed it for up to 12 steps, towards 0.12 eV/Å. Atoms tagged 0 stayed where the potentials put them, and those tagged 2 moved as one body. The undoped stacks' and crystalline oxides' values were calculated beforehand in the DFT code, with the same PAW files. A threshold shift is the vacuum step of a blank, which is the same stack with a layer of HfO₂, less this stack's. The blank's layer has as many cations as this one. What HSE06 adds to the blank is taken from a blank with eight. No cell was tested for whether bonds still join the silica to the hafnia.", "check_against_measurements": "At this dose the method failed its check. With La, Al and Y, mean shifts from the blank were 0.37 V off, where predicting no shift gives 0.29, though the three came out in the measured order. From the stack with no layer, which wasn't the check's zero, they were 0.20 V off. The measured values were interpolated or scaled from other doses, and the other elements and quantities are unchecked at this one. No measured shift was compared for Te.", "limits": "There is no silicon channel, gate metal or fixed charge, and the layer was put at the interface by hand. The potentials have no explicit long-range electrostatics. PET-MAD's energies favour large dipoles more than r²SCAN's do, so it probably exaggerates differences between layers. The slab's free faces can set its gap. The melt's height is fixed by an assumed volume for each oxide, which the added thickness mostly repeats.", "note": "This is one small glass. Its step scatters from glass to glass by 0.6 to 1.2 V, depending on the layer, so only the mean of many is a prediction. A state's shares are as the DFT code divides it among the atoms, and another division would give other shares.", "zero_of_the_shifts": "The blank only adds HfO₂ to HfO₂, which should shift nothing, yet its vacuum step lies 0.41 ± 0.05 V from that of the stack with no layer, for an unknown cause. So the zero of these shifts is unsure by about that much, and those from the blank were mostly more negative than the measured ones.", "threshold_shift_of_all_cells_V": {"mean": -0.941, "standard_error": 0.08, "cells": 128, "mean_from_the_stack_with_no_layer": -0.531}, "r2SCAN": {"vacuum_step_hafnia_less_silica_eV": -0.607, "slab_gap_eV": 3.139, "highest_filled_state_shares": {"O": 0.79, "Si": 0.0, "Hf": 0.04, "Te": 0.17}, "lowest_empty_state_shares": {"O": 0.44, "Si": 0.02, "Hf": 0.01, "Te": 0.54}, "threshold_shift_V": -1.338, "largest_force_left_eV_per_angstrom": 1.148, "dopants": {"Te": {"effective_coordination_number": 3.21, "oxygen_bond_angstrom": 1.922, "share_of_its_oxygens_on_Si": 0.28, "share_of_its_oxygens_on_Hf": 0.47}}, "Si_O_Si_bridges": 43, "oxygens_on_one_Si": 10, "O_O_bonds": 0}, "structure_from_the_learned_potentials": {"cell_angstrom": [10.5, 10.5, 32.0], "elements": "O O O O O Si Si O O O O O O O Si O O Si O O O Si Si Si Si O O Si O O O Si O Si O O O O O O O Si O O O Si O Si O O Si Si O O Si O Si O O Si Si O O O Si O Si O O Si O Si Hf Hf Hf Hf Hf O O O O Hf O O Hf O Hf Hf Hf O O O O Hf O Hf O O O O O O O O O O O O O O O Hf Hf O Hf O Hf O O O Hf O Hf O O O O Hf O Hf O Hf Hf Hf O O O O O O O O O Hf O Te O Te O Te O O O O O O O Te O O Te O O O O O Te O O Te Te Te O O O Te O O Te Te", "tags": "111011110011111000011110100010110000011011011000010000010010110001100001212121212122212122111222111222212211211212212212111122111111212212212211111111111111111111111111111111111111", "positions_angstrom": [[3.937, 8.725, 12.586], [2.156, 7.482, 10.426], [2.165, 4.87, 10.192], [6.349, 4.383, 5.858], [6.807, 8.962, 9.419], [4.419, 7.195, 12.814], [2.017, 6.116, 11.273], [5.794, 7.026, 11.992], [3.03, 7.819, 6.21], [0.044, 4.913, 8.589], [10.469, 0.44, 9.9], [9.576, 1.368, 17.949], [6.707, 0.383, 15.109], [4.577, 6.99, 14.422], [3.093, 9.989, 12.106], [4.617, 9.996, 6.379], [5.6, 1.878, 5.864], [1.66, 4.864, 8.645], [2.139, 3.711, 7.613], [9.025, 6.916, 14.07], [7.913, 8.857, 12.066], [6.043, 3.218, 11.735], [2.449, 8.758, 9.499], [7.954, 4.515, 6.122], [6.846, 6.173, 11.099], [3.749, 8.804, 8.559], [10.024, 2.492, 7.544], [2.183, 3.877, 5.992], [6.169, 2.626, 10.235], [4.959, 3.397, 7.938], [1.745, 10.128, 13.023], [9.699, 2.082, 13.668], [3.728, 3.622, 5.562], [8.817, 10.15, 6.258], [9.662, 0.844, 5.527], [1.021, 2.878, 5.396], [1.15, 9.013, 8.557], [6.635, 2.229, 12.832], [6.562, 6.444, 9.509], [2.187, 6.271, 8.05], [0.179, 3.393, 13.844], [3.487, 2.207, 11.418], [5.723, 0.973, 8.337], [9.29, 8.625, 9.99], [2.613, 9.944, 10.576], [6.803, 7.678, 8.409], [1.872, 5.429, 5.583], [10.202, 9.527, 9.041], [5.679, 7.827, 7.24], [3.948, 0.852, 12.192], [5.149, 3.364, 6.31], [10.038, 2.383, 5.916], [9.385, 9.998, 7.76], [8.171, 4.303, 7.738], [5.798, 0.552, 6.755], [3.674, 2.077, 9.821], [9.48, 3.697, 8.486], [8.848, 3.365, 5.376], [9.589, 1.677, 12.139], [4.233, 8.568, 7.045], [7.888, 9.399, 10.556], [9.21, 2.902, 9.884], [7.244, 10.468, 6.375], [8.555, 5.945, 5.606], [9.135, 7.288, 6.325], [1.993, 2.624, 11.959], [5.125, 2.268, 9.075], [8.223, 7.359, 7.684], [0.26, 7.228, 6.503], [1.817, 6.752, 6.538], [8.934, 8.699, 5.524], [9.338, 1.416, 10.555], [0.95, 1.334, 26.188], [5.491, 5.096, 22.542], [3.544, 3.084, 25.103], [10.49, 8.541, 22.543], [8.792, 6.584, 25.079], [8.357, 0.181, 20.351], [2.428, 4.833, 24.807], [4.631, 8.315, 21.022], [7.673, 4.835, 24.795], [5.405, 7.248, 19.316], [4.915, 3.088, 26.576], [7.357, 10.078, 26.613], [6.209, 1.332, 26.199], [9.114, 10.032, 22.968], [3.545, 6.586, 25.1], [3.718, 10.206, 17.849], [8.79, 10.084, 25.078], [2.101, 3.082, 26.624], [0.994, 5.967, 19.376], [2.423, 1.919, 14.679], [9.366, 6.692, 22.997], [6.209, 4.834, 26.196], [10.159, 3.084, 26.554], [0.954, 4.831, 26.189], [1.237, 10.053, 22.337], [8.743, 3.152, 22.925], [3.129, 1.083, 21.071], [4.954, 1.34, 24.617], [4.955, 8.334, 24.616], [7.358, 6.584, 26.61], [2.1, 6.584, 26.616], [4.029, 9.946, 22.954], [7.674, 8.333, 24.792], [10.201, 1.337, 24.598], [6.454, 6.757, 22.936], [5.967, 3.127, 22.375], [10.202, 8.338, 24.6], [5.75, 5.447, 20.546], [8.459, 2.627, 14.531], [6.211, 8.331, 26.194], [9.615, 4.865, 22.373], [7.357, 3.085, 26.612], [0.953, 8.335, 26.187], [3.688, 5.961, 22.637], [3.542, 10.087, 25.099], [4.913, 10.087, 26.571], [6.537, 0.029, 22.561], [2.099, 10.085, 26.62], [1.973, 2.574, 21.689], [8.451, 6.352, 11.409], [5.011, 1.405, 22.339], [7.602, 2.612, 20.11], [10.16, 6.585, 26.554], [4.914, 6.586, 26.576], [6.995, 6.266, 18.416], [5.813, 8.651, 22.615], [8.56, 5.482, 20.659], [2.817, 9.482, 21.342], [0.407, 8.669, 14.654], [7.015, 4.438, 19.299], [8.791, 3.085, 25.08], [2.38, 5.851, 21.115], [2.426, 1.336, 24.804], [10.202, 4.832, 24.602], [1.756, 7.649, 21.74], [2.429, 8.338, 24.806], [4.952, 4.839, 24.617], [5.311, 9.02, 18.2], [10.158, 10.09, 26.553], [7.673, 1.333, 24.801], [7.446, 2.794, 16.906], [8.863, 1.26, 22.019], [0.064, 9.201, 17.33], [1.4, 10.403, 14.885], [4.473, 1.481, 17.505], [8.676, 7.198, 19.64], [2.888, 3.851, 20.389], [7.045, 0.985, 19.256], [0.18, 6.353, 16.39], [4.427, 3.382, 12.034], [4.632, 6.702, 17.175], [3.403, 2.853, 23.022], [8.996, 4.271, 18.424], [0.638, 6.05, 12.094], [1.006, 4.575, 21.973], [9.586, 7.544, 12.349], [3.634, 9.164, 16.08], [2.605, 4.498, 17.434], [2.056, 3.456, 13.713], [10.266, 0.822, 14.557], [5.257, 3.802, 18.491], [6.674, 4.672, 11.64], [3.299, 6.126, 12.293], [0.089, 1.899, 21.355], [9.307, 3.093, 17.041], [9.806, 8.265, 20.706], [7.99, 0.51, 10.44], [0.431, 0.03, 18.603], [5.194, 8.014, 15.997], [2.136, 6.324, 17.94], [7.106, 7.992, 20.377], [2.518, 9.46, 19.294], [3.47, 6.438, 19.424], [3.571, 3.029, 18.503], [1.814, 0.787, 17.551], [5.467, 0.942, 20.275], [6.57, 2.156, 14.876], [9.655, 7.761, 15.821]]}, "structure_after_r2SCAN": {"cell_angstrom": [10.5, 10.5, 32.0], "elements": "O O O O O Si Si O O O O O O O Si O O Si O O O Si Si Si Si O O Si O O O Si O Si O O O O O O O Si O O O Si O Si O O Si Si O O Si O Si O O Si Si O O O Si O Si O O Si O Si Hf Hf Hf Hf Hf O O O O Hf O O Hf O Hf Hf Hf O O O O Hf O Hf O O O O O O O O O O O O O O O Hf Hf O Hf O Hf O O O Hf O Hf O O O O Hf O Hf O Hf Hf Hf O O O O O O O O O Hf O Te O Te O Te O O O O O O O Te O O Te O O O O O Te O O Te Te Te O O O Te O O Te Te", "tags": "111011110011111000011110100010110000011011011000010000010010110001100001212121212122212122111222111222212211211212212212111122111111212212212211111111111111111111111111111111111111", "positions_angstrom": [[4.176, 8.711, 12.297], [2.173, 7.495, 10.401], [2.166, 4.865, 10.183], [6.349, 4.383, 5.858], [6.82, 8.977, 9.395], [4.491, 7.181, 12.755], [2.05, 6.128, 11.246], [5.921, 6.838, 12.088], [3.03, 7.819, 6.21], [0.044, 4.913, 8.589], [10.5, 0.442, 9.867], [9.568, 0.862, 18.098], [6.831, 0.011, 14.628], [4.441, 7.108, 14.368], [3.215, 9.963, 12.07], [4.617, 9.996, 6.379], [5.6, 1.878, 5.864], [1.66, 4.864, 8.645], [2.139, 3.711, 7.613], [9.098, 6.855, 13.952], [7.907, 8.801, 12.039], [6.23, 3.168, 11.652], [2.449, 8.788, 9.505], [7.954, 4.515, 6.122], [6.97, 6.128, 11.076], [3.749, 8.804, 8.559], [10.024, 2.492, 7.544], [2.183, 3.877, 5.992], [6.259, 2.613, 10.145], [4.959, 3.397, 7.938], [1.962, 9.91, 13.126], [9.843, 2.003, 13.637], [3.728, 3.622, 5.562], [8.817, 10.15, 6.258], [9.662, 0.844, 5.527], [1.021, 2.878, 5.396], [1.15, 9.013, 8.557], [6.856, 2.114, 12.653], [6.574, 6.452, 9.513], [2.187, 6.271, 8.05], [0.279, 3.315, 13.929], [3.597, 2.274, 11.532], [5.723, 0.973, 8.337], [9.294, 8.623, 9.974], [2.601, 9.982, 10.58], [6.803, 7.678, 8.409], [1.872, 5.429, 5.583], [10.202, 9.527, 9.041], [5.679, 7.827, 7.24], [3.999, 0.86, 12.231], [5.149, 3.364, 6.31], [10.038, 2.383, 5.916], [9.385, 9.998, 7.76], [8.171, 4.303, 7.738], [5.798, 0.552, 6.755], [3.722, 2.135, 9.915], [9.48, 3.697, 8.486], [8.848, 3.365, 5.376], [9.76, 1.664, 12.092], [4.233, 8.568, 7.045], [7.894, 9.386, 10.556], [9.222, 2.897, 9.88], [7.244, 10.468, 6.375], [8.555, 5.945, 5.606], [9.135, 7.288, 6.325], [2.168, 2.757, 12.149], [5.127, 2.272, 9.08], [8.223, 7.359, 7.684], [0.26, 7.228, 6.503], [1.817, 6.752, 6.538], [8.934, 8.699, 5.524], [9.383, 1.41, 10.542], [0.812, 0.397, 25.924], [5.346, 4.139, 22.206], [3.407, 2.147, 24.839], [10.317, 7.554, 22.319], [8.655, 5.647, 24.816], [8.264, -0.31, 20.242], [2.291, 3.895, 24.543], [4.382, 7.35, 20.855], [7.536, 3.898, 24.531], [5.152, 6.489, 19.061], [4.778, 2.151, 26.312], [7.22, 9.141, 26.349], [6.072, 0.395, 25.935], [8.954, 9.022, 22.76], [3.408, 5.648, 24.836], [3.598, 9.726, 18.386], [8.653, 9.146, 24.815], [1.964, 2.144, 26.36], [0.744, 5.411, 19.09], [2.56, 1.934, 14.808], [9.268, 5.735, 22.735], [6.072, 3.896, 25.932], [10.022, 2.146, 26.291], [0.817, 3.894, 25.926], [1.063, 9.092, 22.25], [8.663, 2.239, 22.653], [2.974, 0.059, 20.556], [4.817, 0.403, 24.354], [4.818, 7.397, 24.352], [7.221, 5.647, 26.347], [1.963, 5.647, 26.352], [3.892, 9.076, 22.71], [7.537, 7.396, 24.528], [10.064, 0.4, 24.334], [6.282, 5.785, 22.677], [5.86, 2.173, 22.174], [10.065, 7.401, 24.336], [5.558, 4.52, 20.184], [8.532, 2.45, 14.451], [6.074, 7.394, 25.931], [9.514, 3.945, 22.038], [7.22, 2.148, 26.349], [0.816, 7.398, 25.923], [3.507, 4.853, 22.188], [3.406, 9.15, 24.835], [4.776, 9.15, 26.307], [6.441, -0.945, 22.448], [1.962, 9.147, 26.356], [1.975, 1.706, 21.159], [8.577, 6.356, 11.286], [4.969, 0.43, 22.156], [6.966, 1.926, 19.57], [10.023, 5.648, 26.29], [4.776, 5.648, 26.312], [6.792, 5.662, 18.148], [5.732, 7.681, 22.332], [8.416, 4.7, 20.444], [2.602, 8.514, 21.255], [0.469, 8.61, 14.856], [6.667, 3.718, 18.69], [8.654, 2.148, 24.816], [2.202, 5.04, 20.664], [2.289, 0.399, 24.541], [10.065, 3.895, 24.338], [1.571, 6.68, 21.574], [2.292, 7.4, 24.542], [4.815, 3.901, 24.353], [5.207, 8.43, 18.236], [10.02, 9.152, 26.289], [7.536, 0.396, 24.537], [7.458, 1.991, 16.729], [8.986, 0.336, 22.002], [-0.377, 8.676, 17.54], [1.517, 10.274, 14.937], [4.405, 1.005, 18.063], [8.465, 6.398, 19.466], [2.775, 2.896, 19.648], [6.878, 0.147, 19.062], [-0.091, 6.187, 16.303], [4.656, 3.371, 12.081], [4.47, 6.4, 16.938], [3.241, 1.836, 22.639], [8.776, 3.701, 18.156], [0.676, 6.098, 12.081], [0.876, 3.645, 21.42], [9.648, 7.54, 12.284], [3.567, 9.063, 16.33], [2.078, 4.351, 16.86], [2.151, 3.5, 13.95], [10.413, 0.7, 14.465], [4.951, 3.611, 17.581], [6.91, 4.589, 11.509], [3.355, 6.127, 12.222], [0.154, 0.946, 21.151], [9.292, 2.412, 16.962], [9.569, 7.524, 20.499], [8.04, 0.496, 10.456], [0.302, -0.582, 18.753], [5.071, 7.912, 16.064], [1.748, 5.995, 17.613], [6.886, 7.166, 20.27], [2.224, 8.567, 19.232], [3.247, 5.672, 19.034], [3.356, 2.64, 17.772], [1.709, 0.156, 17.71], [5.4, -0.238, 20.153], [6.669, 1.796, 14.631], [9.515, 7.686, 15.766]]}, "run_times": ["melt and quench of 2 cells with the learned potential PET-MAD, 64 runs (180 atoms): 2,871 to 10,060 s each on 4 vCPUs (AMD EPYC, Intel Xeon).", "r²SCAN relaxation, 128 runs (180 atoms): 181 to 1,734 s each on 16 vCPUs (AMD EPYC, Intel Xeon).", "HSE06 single point, 4 runs (180 atoms): 1,315 to 2,470 s each on 16 vCPUs (Intel Xeon)."]}